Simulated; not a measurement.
{"step": "AlHCl* → AlH* + Cl*", "face": "Ir(111)", "about": "Part of a network of reactions for the thermal atomic layer deposition of Ir on itself. The slab was cut from the crystal at rev-vdW-DF2's lattice (a = 3.859 Å), and is 11.1 Å thick, with its lowest 67% of atoms held. In rev-vdW-DF2's tests of this slab with Cl, CO and an adatom, a finer k-mesh than the energies' moved an energy of adsorption by up to 0.02 eV (1.0%), a wider cell (where the site was the same) by 0.05 eV (2.3%), and more held layers by 0.06 eV (2.9%), where the percentages are of those energies' mean size.", "method": "Plane-wave PAW DFT in our DFT code. rev-vdW-DF2 made the structures and vibrations, from starts that learned potentials proposed, and r²SCAN+rVV10, optB88-vdW and RPBE are single points on those structures. optB88-vdW is close kin to rev-vdW-DF2, so their agreement shows little, and RPBE has no dispersion, so it binds large fragments too weakly. A star marks what is adsorbed. Each fragment is alone in its cell on a clean face, where a film that grows is crowded and rough. Energies are electronic, with no zero-point energy unless they say so. The slab is Ir96, with its lowest 64 atoms held, in a cell of 1.03 nm² by 27.5 Å, with a dipole correction. Its k-mesh is 2×2 shifted for structures and 3×3 shifted for energies, which are extrapolated from a Gaussian smearing of 0.2 eV. Each energy had a search for lower electronic states. rev-vdW-DF2's also tested for a magnet, and the other methods have spin only where it found one. Wavenumbers are with the slab held still, so by the reduced mass the stretch of a bond to one of its atoms is too low, by up to about half where that atom is much the lighter. Reactants and products are each at their lowest found, and apart, from runs that aren't among those timed here. Atoms count as bonded within 1.22 times the sum of their covalent radii plus 0.1 Å, and hollows of different stacking aren't told apart.", "search": "The learned potential PET-MAD began 18 scans and 40 guesses with the bonds half made, and refined the lowest, which it also tried at 24 other places. Another learned potential climbed from 32 copies of the lowest tops. A second search began from a low pose of AlHCl* that DFT had relaxed, and DFT also tried pulling that apart. DFT tried 4 of the lowest paths, and a lower one may exist. Moves between sites and conformers are taken to be faster than the step. One calculator jumped between all these structures, which is the likely cause of any warning on its trajectory's energy.", "known_errors": ["Against 15 barriers of small molecules on Ru, Rh, Ir and NiAl, derived from measurements (three are those of functionals that match molecular beams, one of them RPBE), the mean absolute error was 0.41 eV (46% of the mean size) in rev-vdW-DF2, 0.50 (55%) in r²SCAN+rVV10, 0.35 (39%) in optB88-vdW and 0.16 (18%) in RPBE. On average rev-vdW-DF2 put the 7 from the gas 0.56 eV (77%) too low, the 5 splittings on the surface 0.29 eV (31%) too low and the 3 recombinations 0.28 eV (22%) too high. In rev-vdW-DF2, 29 differences between them of over 0.2 eV (0.87 on average) were 58% off, and 86% had the right sign. So rev-vdW-DF2 missed our pass mark (0.2 eV and 25%, with differences under 50% off and 85% right in sign). RPBE met it. Trends between faces are barely tested. No measured case had a halogen, a precursor or a large ligand, or was on Mo or a silicide.", "In all 26 whole reactions that were checked against tabulated enthalpies (of metal halides, carbonyls and RuO₄), all four methods put the way from the gaseous precursor to the film too far uphill, by a mean 1.6 to 1.9 eV a molecule (47% to 57% of the mean size). Their spread doesn't show this error, and how it's shared among the steps is unknown.", "A random 162 steps were searched again on PET-MAD alone, about three times as hard and from another seed. In rev-vdW-DF2 its top was over 0.1 eV lower (about 14% of a typical barrier) in 24, and that much higher in 11. Only 10 of the lower ones were converged saddles that lead to the products, and those were at most 0.5 eV lower.", "As a test of the program alone, VASP made r²SCAN+rVV10 single points on the same structures for 1099 steps of smaller fragments without spin. Its barriers differed from our DFT code's by a mean 0.004 eV (0.6% of their mean size), and by at most 0.03."], "outcome": "The top is a saddle that was converged on DFT's forces, with a negative curvature along its mode. DFT relaxations from its two sides gave the structures before and after it. Those could stop at 0.05 eV/Å, so either may be a shelf and no true minimum.", "top_above_the_reactants_eV": {"rev-vdW-DF2": 1.38, "r²SCAN+rVV10": 1.54, "optB88-vdW": 1.35, "RPBE": 1.65, "range": "0.30 eV, 20% of their mean size (0.19 eV without RPBE)"}, "reaction_energy_eV": {"rev-vdW-DF2": 1.09, "r²SCAN+rVV10": 1.17, "optB88-vdW": 1.13, "RPBE": 1.46, "range": "0.37 eV, 31% of their mean size (0.08 eV without RPBE)", "signs": "agree"}, "rates": {"about": "By transition-state theory, at kT/h over the highest in free energy of the top and the two sides, with no tunnelling, diffusion or count of equivalent paths. Where two fragments meet, a constant is per site, and is to be multiplied by both coverages. The adsorbate's atoms vibrate harmonically on a rigid slab, with imaginary modes and those under 50 cm⁻¹ raised to that, which understates the entropy of what is loosely bound.", "°C": [200, 300, 400], "forward": {"rev-vdW-DF2_zero_point_change_to_the_top_eV": -0.04, "rev-vdW-DF2_prefactor_over_the_top_at_300_°C_per_s": "3.0e+12", "log10_rate_constant_per_s": {"rev-vdW-DF2": [-1.9, 0.7, 2.4], "r²SCAN+rVV10": [-3.6, -0.7, 1.3], "optB88-vdW": [-1.6, 0.9, 2.7], "RPBE": [-4.7, -1.7, 0.5], "range": [3.1, 2.6, 2.2], "range_without_RPBE": [2.0, 1.6, 1.4]}}, "backward": {"rev-vdW-DF2_zero_point_change_to_the_top_eV": -0.01, "rev-vdW-DF2_prefactor_over_the_top_at_300_°C_per_s": "6.6e+12", "log10_rate_constant_per_s": {"rev-vdW-DF2": [9.8, 10.3, 10.7], "r²SCAN+rVV10": [9.0, 9.7, 10.1], "optB88-vdW": [10.6, 11.0, 11.3], "RPBE": [10.9, 11.3, 11.5], "range": [1.9, 1.6, 1.4], "range_without_RPBE": [1.6, 1.3, 1.2]}}}, "in_rev-vdW-DF2": {"apart": {"AlHCl*": "Al to 3 Ir; H to 1 Ir", "AlH*": "Al to 3 Ir", "Cl*": "Cl to 3 Ir"}, "along_the_path": {"before": {"eV_against_the_top_on_the_structures_mesh": -0.31, "parting_Al1–Cl2_Å": 2.3, "bonded": "Al to 3 Ir; Cl to 1 Ir"}, "top": {"eV_against_the_top_on_the_structures_mesh": 0.0, "parting_Al1–Cl2_Å": 3.71, "bonded": "Al to 3 Ir; Cl to 1 Ir"}, "after": {"eV_against_the_top_on_the_structures_mesh": -0.25, "parting_Al1–Cl2_Å": 4.21, "bonded": "Al to 3 Ir; Cl to 3 Ir"}}, "at_the_top": {"bonds_to_the_slab_Å": {"Al1–Ir(s)": [2.51, 2.51, 2.53], "Cl2–Ir(s)": [2.34]}, "own_bonds_Å": {"Al1–H3": 1.58}, "bader_charge_e": 0.96, "bader_charges_e": {"Al1": 2.01, "Cl2": -0.39, "H3": -0.66}, "work_function_eV": {"clean": 5.75, "with_it": 5.76}, "d_band_centre_of_the_bonded_atoms_when_clean_eV": -2.13, "largest_move_of_a_slab_atom_Å": 0.07, "wavenumbers_cm-1": "49i 31 134 145 276 338 403 407 1898", "structure_Å": "Al1 0.00 0.00 1.96; Cl2 -0.22 -3.69 2.32; H3 0.00 0.02 3.54; Ir(s) 1.42 -0.78 0.04; Ir(s) -0.01 1.65 0.05; Ir(s) -1.42 -0.77 0.03; Ir(s) 0.00 -3.14 0.05"}}, "doubts": ["Some of these results are doubtful; see the notes after them."], "notes_on_the_results": {"doubts": ["AlHCl* is 1.05 eV higher in rev-vdW-DF2 in the lowest pose found with no bond past the usual limit."]}, "run_times": ["a search for a fragment's poses with the learned potential PET-MAD (99 atoms): 253 s on 16 vCPUs (AMD EPYC).", "a search for a step's saddles with the learned potential PET-MAD, 2 runs (99 atoms): 578 to 1,757 s each on 16 vCPUs (AMD EPYC, Intel Xeon).", "rev-vdW-DF2 search for a saddle and its ends in our DFT code, with the learned potential PET-MAD choosing the steps, 4 runs (99 atoms): 598 to 1,176 s each on 16 vCPUs (AMD EPYC).", "rev-vdW-DF2 relaxation of a slab in our DFT code (96 atoms): 58 s on 16 vCPUs (AMD EPYC).", "rev-vdW-DF2 single point on a slab in our DFT code, with a search for lower electronic states, 3 runs (96 to 99 atoms): 30 to 714 s each on 16 vCPUs (AMD EPYC).", "r²SCAN+rVV10 single point on a slab in our DFT code, with a search for lower electronic states, 2 runs (96 to 99 atoms): 206 to 292 s each on 16 vCPUs (AMD EPYC).", "optB88-vdW single point on a slab in our DFT code, with a search for lower electronic states, 2 runs (96 to 99 atoms): 52 to 158 s each on 16 vCPUs (AMD EPYC, Intel Xeon).", "RPBE single point on a slab in our DFT code, with a search for lower electronic states, 2 runs (96 to 99 atoms): 39 to 143 s each on 16 vCPUs (AMD EPYC, Intel Xeon).", "searches for saddles and their ends with a learned potential, and not DFT (99 atoms): 14 s on one shared H100.", "rev-vdW-DF2 force constants of an adsorbate by finite differences in our DFT code (99 atoms): 468 s on 16 vCPUs (AMD EPYC)."]}